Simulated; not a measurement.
{"formula": "OsOF4", "space_group": "P2_12_12_1", "property": "electric field gradients and quadrupole couplings", "method": {"name": "r²SCAN+rVV10", "program": "dft", "known_error": "These runs use's own PAW data, which differ from the ground state's."}, "notes": ["The gradients are for atoms at rest. Vzz is the tensor's principal value of largest size. A coupling is the size of eQVzz/h, for the isotope's tabulated quadrupole moment Q (Stone, IAEA, INDC(NDS)-0833, 2021). A site's number counts its element's sites in the structure's order.", "Spin–orbit coupling is left out, which can move the gradients at and beside Os. In our tests it moved some heavy elements' by next to nothing, and Bi's in Bi₂Se₃ by over half.", "The remaining notes are on the crystal's structure and ground state.", "A real form can lie above another if it is made at high pressure or temperature. DFT can also misrank two forms, as r²SCAN puts rutile above anatase, and hcp Co above bcc."], "caution": "Some of these results are doubtful; see the notes after them.", "structure": {"cell": {"a": 5.401, "b": 9.471, "c": 12.445}, "sites": [["Os", "4a", 0.114, 0.2318, 0.2942], ["Os", "4a", 0.1497, 0.4828, 0.988], ["O", "4a", 0.0792, 0.5735, 0.5297], ["O", "4a", 0.1445, 0.819, 0.2282], ["F", "4a", 0.0657, 0.8436, 0.464], ["F", "4a", 0.1094, 0.1022, 0.5488], ["F", "4a", 0.0909, 0.5749, 0.1356], ["F", "4a", 0.1288, 0.1124, 0.1756], ["F", "4a", 0.1365, 0.4021, 0.8519], ["F", "4a", 0.1551, 0.3437, 0.4327], ["F", "4a", 0.1296, 0.869, 0.8573], ["F", "4a", 0.1556, 0.651, 0.7291]], "relaxed_in": "r²SCAN+rVV10", "starting_structure": "a calculated one from the Materials Project"}, "values": {"sites": {"Os1": {"Vzz_1e21_V_per_m2": -11.6, "asymmetry": 0.65, "Vzz_axis": "at 67° to its shortest bond (to O)", "isotope": "189Os", "quadrupole_coupling_size_MHz": 242, "highest_NQR_line_MHz": 129}, "Os2": {"Vzz_1e21_V_per_m2": -13.1, "asymmetry": 0.97, "isotope": "189Os", "quadrupole_coupling_size_MHz": 273, "highest_NQR_line_MHz": 157}, "O1": {"Vzz_1e21_V_per_m2": -9.34, "asymmetry": 0.11, "isotope": "17O", "quadrupole_coupling_size_MHz": 5.78, "highest_NQR_line_MHz": 1.73}, "O2": {"Vzz_1e21_V_per_m2": -9.41, "asymmetry": 0.07, "isotope": "17O", "quadrupole_coupling_size_MHz": 5.82, "highest_NQR_line_MHz": 1.74}, "F1": {"Vzz_1e21_V_per_m2": 18.5, "asymmetry": 0.7}, "F2": {"Vzz_1e21_V_per_m2": 8.33, "asymmetry": 0.43}, "F3": {"Vzz_1e21_V_per_m2": 18.6, "asymmetry": 0.34}, "F4": {"Vzz_1e21_V_per_m2": 18.7, "asymmetry": 0.65}, "F5": {"Vzz_1e21_V_per_m2": 19.6, "asymmetry": 0.66}, "F6": {"Vzz_1e21_V_per_m2": 18.8, "asymmetry": 0.32}, "F7": {"Vzz_1e21_V_per_m2": 7.68, "asymmetry": 0.46}, "F8": {"Vzz_1e21_V_per_m2": 18.9, "asymmetry": 0.66}}}, "ground_state": {"method": "r²SCAN+rVV10", "program": "dft", "energy_above_hull_meV_per_atom": 60, "magnetic_order": "none"}, "notes_on_the_results": {"notes": ["By Löwdin's projections in the DFT code, Os1's d orbitals hold 5.44 electrons, and dxy + dx²−y² − (dxz + dyz)/2 − dz² is −0.27, with z along the axis of Vzz; Os2's d orbitals hold 5.45 electrons, and dxy + dx²−y² − (dxz + dyz)/2 − dz² is −0.26, with z along the axis of Vzz. These counts move charge from anions to cations, so they compare only between sites with like neighbours, and to about 0.03 electron. A positive imbalance makes Vzz more positive, but uneven p orbitals, which aren't counted, often outweigh it.", "We haven't compared a gradient at Os1 and Os2 with measurement, so the known error doesn't cover it.", "Where the asymmetry is near 1, Vzz's sign and axis say little.", "The remaining notes are on the crystal's structure and ground state.", "The crystal lies 60 meV per atom above another structure of this formula, one built by analogy with a form of WOF₄, in space group C2/m.", "At its size, the gap in r²SCAN+rVV10 is typically 20 to 40% too narrow, by our tests, and can be under half the real one."]}, "run_times": {"this_property": ["r²SCAN+rVV10 single point with electric field gradients (48 atoms, 60 k-points): 2.4 min on 4 vCPUs (Intel Xeon).", "r²SCAN+rVV10 single point (48 atoms, 60 k-points): 54 s on 16 vCPUs (AMD EPYC).", "Together these used 24 vCPU-minutes."]}}